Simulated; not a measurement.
{"formula": "Na2CaHfSe4", "space_group": "P2/m", "property": "effective masses", "method": {"name": "r²SCAN without spin–orbit coupling or phonons, as the bare bands' conductivity masses, averaged over each edge's carriers at 300 K", "program": "The DFT code and BoltzTraP2 26.3.1", "known_error": "In our tests against HSE06 with spin–orbit coupling, r²SCAN's mean masses were 8% off for the electrons of 12 semiconductors and 13% off for the holes of nine, which were mostly too light."}, "notes": ["A carrier's mass is the harmonic mean over directions.", "The distance to the next band is the least at one k-point, among the states within 0.1 eV of the edge.", "The remaining notes are on the crystal's structure and ground state.", "The gap in r²SCAN is typically 20 to 30% too narrow, by our tests."], "structure": {"cell": {"a": 7.076, "b": 4.012, "c": 7.245, "beta": 108.17}, "sites": [["Na", "1a", 0, 0, 0], ["Na", "1e", 0.5, 0.5, 0], ["Ca", "1f", 0, 0.5, 0.5], ["Hf", "1g", 0.5, 0, 0.5], ["Se", "2m", 0.2673, 0, 0.7269], ["Se", "2n", 0.2782, 0.5, 0.2782]], "relaxed_in": "r²SCAN", "starting_structure": "a calculated one from the Alexandria database"}, "values": {"electron_mass_mₑ": 0.58, "electron_masses_by_direction_mₑ": {"along b": 0.24, "along [101]": 1.2, "along [10−1]": 13}, "electron_density_of_states_mass_mₑ": 1.2, "effective_density_of_conduction_states_at_300_K_per_cm3": 3.5e+19, "conduction_bottom_at": "Γ", "distance_to_the_next_conduction_band_eV": 1.36, "hole_mass_mₑ": 0.58, "hole_masses_by_direction_mₑ": {"along b": 0.25, "at 3° from a": 0.91, "at 3° from the normal to the ab plane": 7.1}, "hole_density_of_states_mass_mₑ": 1.0, "effective_density_of_valence_states_at_300_K_per_cm3": 2.6e+19, "valence_top_at": "Γ", "distance_to_the_next_valence_band_eV": 0.17}, "ground_state": {"method": "r²SCAN", "program": "dft", "energy_above_hull_meV_per_atom": 31, "magnetic_order": "none"}, "run_times": {"this_property": ["r²SCAN single point with band energies, 2 runs (8 atoms, 54 k-points): 13 s (bands at 61 k-points) and 28 s (bands at 78 k-points) on 4 vCPUs (Intel Xeon).", "r²SCAN single point with band energies, 4 runs (8 atoms, 54 k-points): from 7 s to 19 s (both of those: bands at 320 k-points) on 16 vCPUs, summing to 51 s.", "BoltzTraP2, band interpolation and Boltzmann transport (8 atoms, 4 bands, 554 irreducible k-points): 22 s on 4 vCPUs (AMD EPYC).", "Together these used 18 vCPU-minutes."]}}